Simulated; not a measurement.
{"formula": "V3Mo(PO4)6", "space_group": "P1", "property": "piezoelectric response", "method": {"name": "r²SCAN+U (U = 1 eV on V and 2.7 eV on Mo), from the Berry phases and stresses of strained cells, the Born charges and the vibrations at Γ, at 0 K, with those charges from Berry phases, and with the electronic permittivity in HSE06, in its magnetic order", "program": "dft", "known_error": "In our tests of r²SCAN on three crystals like wurtzite, d₃₃ was 2 to 20% from the measured one, and a soft crystal's coefficients, or those whose electrons' and atoms' parts largely cancel, can be much further off; none of those tests was on a magnet."}, "notes": ["Perturbation theory here doesn't take r²SCAN with spin, so the electronic permittivity, on which k² and g rest in part, is HSE06's. In our tests HSE06's electronic permittivity was 5% below the measured one in MnO, and 7 to 25% below PBEsol+U's in four oxides.", "The coefficients are the independent ones of one domain, in Voigt's notation, with x along a and y in the plane of a and b. e is for a held strain, and d for a free crystal. Both change sign in the inverted crystal.", "The remaining notes are on the crystal's structure and ground state.", "The gap in r²SCAN+U may be too narrow, but a U on Mo or W can also open a gap in a crystal that is really a metal.", "r²SCAN+U can choose the wrong magnetic order, or give one to a crystal that really has none.", "A U can give moments to a compound with one d electron that really has none, as it does the metal SrVO₃, and VO₂, whose ions really pair.", "With a U, an order of the d orbitals can distort a crystal far more than it really does."], "caution": "The crystal's structure or ground state is in some doubt; see the notes after the results.", "structure": {"cell": {"a": 8.342, "b": 8.363, "c": 8.672, "alpha": 90.19, "beta": 118.56, "gamma": 119.85}, "sites": [["V", "1a", 0, 0, 0], ["V", "1a", 0.006, 0.5035, 0.5094], ["V", "1a", 0.5623, 0.7744, 0.3469], ["Mo", "1a", 0.5726, 0.2789, 0.8537], ["P", "1a", 0.0565, 0.881, 0.6749], ["P", "1a", 0.0698, 0.6706, 0.1798], ["P", "1a", 0.5015, 0.3881, 0.1816], ["P", "1a", 0.5022, 0.6181, 0.678], ["P", "1a", 0.7803, 0.1027, 0.1784], ["P", "1a", 0.8012, 0.1719, 0.6821], ["O", "1a", 0.0195, 0.8215, 0.1393], ["O", "1a", 0.0375, 0.8873, 0.8419], ["O", "1a", 0.0857, 0.6389, 0.3606], ["O", "1a", 0.1029, 0.7251, 0.6626], ["O", "1a", 0.2353, 0.0732, 0.6882], ["O", "1a", 0.2782, 0.5453, 0.6534], ["O", "1a", 0.2997, 0.7477, 0.2128], ["O", "1a", 0.3168, 0.1913, 0.1592], ["O", "1a", 0.4565, 0.5435, 0.1999], ["O", "1a", 0.4736, 0.6408, 0.4931], ["O", "1a", 0.5257, 0.392, 0.0184], ["O", "1a", 0.5477, 0.4622, 0.7144], ["O", "1a", 0.6019, 0.1089, 0.011], ["O", "1a", 0.6199, 0.156, 0.7001], ["O", "1a", 0.6572, 0.9071, 0.2074], ["O", "1a", 0.6779, 0.8093, 0.8329], ["O", "1a", 0.684, 0.0086, 0.509], ["O", "1a", 0.7201, 0.4469, 0.3594], ["O", "1a", 0.8356, 0.8089, 0.4953], ["O", "1a", 0.908, 0.2696, 0.3509], ["O", "1a", 0.9078, 0.4789, 0.0248], ["O", "1a", 0.9197, 0.3662, 0.6498], ["O", "1a", 0.945, 0.1049, 0.1426], ["O", "1a", 0.9777, 0.1701, 0.8529]], "relaxed_in": "r²SCAN+U (U = 1 eV on V and 2.7 eV on Mo)", "starting_structure": "a guess, made by putting other elements into a known structure and scaling its cell"}, "values": {"largest_longitudinal_e_C_per_m2": 0.36, "largest_longitudinal_d_pC_per_N": 2.7, "largest_shear_d_pC_per_N": 3.5, "size_of_hydrostatic_d_pC_per_N": 1.9, "largest_longitudinal_g_mV_m_per_N": 15.3, "largest_thickness_coupling_k2_percent": 0.5, "largest_shear_thickness_coupling_k2_percent": 0.3, "largest_clamped_film_e31f_C_per_m2": 0.23, "largest_harvesting_figure_GPa": 0.4, "e_C_per_m2": {"e11": -0.06, "e12": -0.07, "e13": -0.01, "e14": -0.06, "e15": 0.11, "e16": 0.13, "e21": 0.09, "e22": 0.04, "e23": 0.03, "e24": -0.07, "e25": -0.09, "e26": -0.08, "e31": 0.22, "e32": 0.06, "e33": 0.09, "e34": 0.0, "e35": -0.07, "e36": -0.04}, "d_pC_per_N": {"d11": -0.3, "d12": -0.7, "d13": 0.6, "d14": -2.0, "d15": 2.0, "d16": 2.1, "d21": 0.7, "d22": 0.1, "d23": -0.1, "d24": -1.1, "d25": -1.5, "d26": -0.8, "d31": 1.6, "d32": 0.2, "d33": 0.0, "d34": -0.1, "d35": -1.1, "d36": -0.4}}, "ground_state": {"method": "r²SCAN+U", "program": "dft", "energy_above_hull_meV_per_atom": 29, "magnetic_order": "ferromagnetic"}, "notes_on_the_results": {"notes": ["Elastic constants, with the atoms free and no field: C₁₁ = 132, C₁₂ = 17.9, C₁₃ = 45.8, C₂₂ = 127, C₂₃ = 44.1, C₃₃ = 86.5, C₄₄ = 51.9, C₅₅ = 45.6 and C₆₆ = 61.3 GPa, among others.", "The longitudinal e is largest in size along (x, y, z) = (−0.75, 0.45, 0.49), at +0.36 C/m². Of that, +0.02 comes from the electrons with the atoms held, and +0.34 from the atoms' shifts.", "A plate's most nearly longitudinal thickness vibration has a coupling k² of up to 0.5%, with the plate's normal along (x, y, z) = (−0.69, 0.47, 0.55). Along it, the static permittivity with the cell held is 19.7, and the stiffness against stretching is 144 GPa. A shear thickness vibration's k² is up to 0.3%, with the normal along (x, y, z) = (−0.19, 0.69, 0.70). Its motion is along (x, y, z) = (0.96, 0.23, 0.15), with an e of 0.18 C/m² in size and a stiffness at zero field of 64.1 GPa. The static permittivity along that normal is 17.3.", "In a film that its substrate holds in the plane, the transverse coefficient e₃₁,f, which is the charge on its faces for a stretch in the plane, is up to 0.23 C/m² in size, with the film's normal along (x, y, z) = (0.23, 0.74, 0.64). With that normal, e₃₁,f is +0.23 C/m² for a stretch along (x, y, z) = (0.93, 0.03, −0.37), against +0.11 for one across that. Of the +0.23, +0.06 comes from the electrons with the atoms held, and +0.17 from the atoms' shifts, to which the vibration at 306 cm⁻¹ (73% O and 17% V, by kinetic energy) gives +0.19. The harvesting figure e₃₁,f²/ε is up to 0.40 GPa, with the normal along (x, y, z) = (0.24, 0.71, 0.66), where the film's relative permittivity is 15.6.", "In size, the largest longitudinal d is 2.7 pC/N, along (x, y, z) = (−0.77, 0.46, 0.44). The largest voltage coefficient g of a plate with electrodes on its faces, which is d over the free crystal's permittivity, both along its normal, is 15.3 mV m/N, along (x, y, z) = (−0.76, 0.48, 0.44). The largest shear coefficient of any cut is 3.5 pC/N in size, with the field along (x, y, z) = (0.94, −0.33, 0.12), and the shear in a plane that contains the field. The hydrostatic coefficient, which is the polarisation that an equal pressure on all sides gives, is 1.9 pC/N in size.", "For comparison, the crystal was relaxed again and calculated wholly in PBEsol, with a U of 4.38 eV on Mo and 2.4 eV on V. Its volume there is 0.8% larger. Its gap on the k-mesh is then 0.62 eV. That gives a largest longitudinal e of 0.36 C/m² and d of 2.8 pC/N. That relaxation, and any run in PBEsol with phonons or Berry phases, count in this record's times, but not in its values.", "The remaining notes are on the crystal's structure and ground state.", "The crystal's relaxation began in space group R3 with 34 atoms in the primitive cell, and didn't keep that symmetry.", "Started from a learned potential's guess instead, DFT relaxes the crystal into another form, with space group P1 and 13.03 Å³ per atom, which is 12 meV per atom lower, and which the energy above the hull doesn't count."]}, "run_times": {"this_property": ["r²SCAN+U finite-difference Γ-point phonons with their ground state (34 atoms, 108 k-points, spin-polarised): 5.5 h on 16 vCPUs (Intel Xeon).", "r²SCAN+U single point with Berry-phase polarisation, 218 runs (34 atoms, spin-polarised): from 72 s (5×5×5 k-mesh) to 7.8 min (6×6×6 k-mesh) on 16 vCPUs, summing to 11 h.", "HSE06 single point (34 atoms, 3×3×3 k-mesh, spin-polarised): 39 min on 16 vCPUs (Intel Xeon).", "HSE06 DFPT permittivity and Born charges with their ground state (34 atoms, 3×3×3 k-mesh, further k-points of its own for the field's response, spin-polarised): 39 min on 32 vCPUs (Intel Xeon).", "PBEsol+U single point, 3 runs (34 atoms, spin-polarised): from 28 s (3×3×3 k-mesh) to 4.1 min (192 k-points) on 16 vCPUs (Intel Xeon), summing to 5.2 min.", "PBEsol+U search for the lowest filling of the orbitals (34 atoms, 8 k-points, spin-polarised, light settings): 6.5 min on 4 vCPUs (Intel Xeon).", "PBEsol+U relaxation, 2 runs (34 atoms, spin-polarised): 86 s (108 k-points, 2 steps) and 4.0 min (48 k-points, 11 steps) on 16 vCPUs (Intel Xeon).", "PBEsol+U single point with band energies, 2 runs (34 atoms, 108 k-points, spin-polarised): 97 s (bands at 39 k-points) and 7.6 min (bands at 197 k-points) on 16 vCPUs (Intel Xeon).", "PBEsol+U DFPT Γ-point phonons, permittivity and Born charges with their ground state (34 atoms, 108 k-points, further k-points of its own for the field's response, spin-polarised): 76 min on 16 vCPUs (Intel Xeon).", "PBEsol+U single point with Berry-phase polarisation, 13 runs (34 atoms, 6×6×6 k-mesh, spin-polarised): 1.8 to 4.6 min each on 16 vCPUs (Intel Xeon), summing to 43 min.", "Together these used 337 vCPU-hours."]}}